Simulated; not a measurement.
{"formula": "Sr2CaS3", "space_group": "Immm", "property": "spin–orbit splittings at the band edges", "method": {"name": "r²SCAN with spin–orbit coupling", "program": "dft", "known_error": "In our tests on 11 semiconductors with no atom heavier than tellurium, r²SCAN's split-off energies were typically 5% under the measured ones (in Carrier and Wei, arXiv:cond-mat/0403409), while its gaps are usually too narrow, and its spin splittings have had only one test against measurement (Sakano et al., arXiv:1205.3005)."}, "notes": ["The bands, and so the gap, were made self-consistent with spin–orbit coupling, with no atom moved.", "The crystal has an inversion, which with time reversal keeps every level twofold, so no band's spins are split.", "Coordinates of k are in the reciprocal axes of the conventional cell.", "The remaining notes are on the crystal's structure and ground state.", "The gap in r²SCAN+rVV10 is typically 20 to 30% too narrow, by our tests."], "caution": "The crystal's structure or ground state is in some doubt; see the notes after the results.", "values": {"r²SCAN_gap_without_the_coupling_eV": 2.85, "r²SCAN_gap_with_the_coupling_eV": 2.82, "valence_top_at": "Γ", "conduction_bottom_at": "zone-boundary point k = (0, 0, 1)", "valence_split_off_energy_eV": 0.1, "valence_spin_splitting_meV": 0, "valence_spin_splitting_coefficient_α_eV_Å": 0, "conduction_spin_splitting_meV": 0, "conduction_spin_splitting_coefficient_α_eV_Å": 0}, "structure": {"cell": {"a": 4.169, "b": 5.921, "c": 12.529}, "sites": [["Sr", "4i", 0, 0, 0.3328], ["Ca", "2a", 0, 0, 0], ["S", "2d", 0.5, 0, 0.5], ["S", "4j", 0.5, 0, 0.1589]], "relaxed_in": "r²SCAN+rVV10", "starting_structure": "a calculated one from the Alexandria database"}, "ground_state": {"method": "r²SCAN+rVV10", "program": "dft", "energy_above_hull_meV_per_atom": 17, "magnetic_order": "none"}, "notes_on_the_results": {"notes": ["Without the coupling, the valence edge at Γ has three levels within 7.8 meV. With it, the second pair of levels there lies 5.1 meV lower than the first, and the third 103 meV lower. That fits one threefold level which the crystal field has split, with a split-off energy of 101 meV, though the levels' orbitals weren't examined.", "Without the coupling, the conduction edge isn't a threefold level that lies clear of the other bands, so it gets no split-off energy.", "The remaining notes are on the crystal's structure and ground state.", "Another structure of this formula, one from OQMD in space group P-3m1, lies 5 meV per atom below the crystal."]}, "run_times": {"this_property": ["r²SCAN single point, 2 runs (6 atoms): 5 s (64 k-points) and 7 s (243 k-points) on 4 vCPUs (AMD EPYC).", "r²SCAN single point with band energies, 4 runs (6 atoms, 64 k-points): from 6 s (bands at 8 k-points) to 10 s (bands at 79 k-points) on 4 vCPUs (AMD EPYC), summing to 29 s.", "r²SCAN+SOC single point with band energies (6 atoms, 64 k-points, with a search for the band edges over many further k-points): 9 s on 16 vCPUs (AMD EPYC).", "Together these used 5.1 vCPU-minutes."]}}